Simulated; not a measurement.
{"formula": "Sr4CaS5", "space_group": "I4/mmm", "property": "effective masses", "method": {"name": "r²SCAN+rVV10 without spin–orbit coupling or phonons, as the bare bands' conductivity masses, averaged over each edge's carriers at 300 K", "program": "The DFT code and BoltzTraP2 26.3.1", "known_error": "In our tests against HSE06 with spin–orbit coupling, r²SCAN's mean masses were 8% off for the electrons of 12 semiconductors and 13% off for the holes of nine, which were mostly too light."}, "notes": ["A carrier's mass is the harmonic mean over directions.", "The distance to the next band is the least at one k-point, among the states within 0.1 eV of the edge.", "Spin–orbit coupling splits a degenerate valence top, and can make the holes' density-of-states mass lighter.", "Coordinates of k are in the reciprocal axes of the conventional cell.", "The remaining notes are on the crystal's structure and ground state.", "The gap in r²SCAN+rVV10 is typically 20 to 30% too narrow, by our tests."], "values": {"electron_mass_mₑ": 0.42, "electron_masses_by_direction_mₑ": {"in the ab plane": 0.41, "along c": 0.46}, "electron_density_of_states_mass_mₑ": 0.95, "effective_density_of_conduction_states_at_300_K_per_cm3": 2.3e+19, "conduction_bottom_at": "zone-boundary point k = (0, 0, 1)", "distance_to_the_next_conduction_band_eV": 0.09, "hole_mass_mₑ": 0.96, "hole_masses_by_direction_mₑ": {"in the ab plane": 0.91, "along c": 1.1}, "hole_density_of_states_mass_mₑ": 2.0, "effective_density_of_valence_states_at_300_K_per_cm3": 7.1e+19, "valence_top_at": "Γ", "distance_to_the_next_valence_band_eV": 0.0}, "structure": {"cell": {"a": 4.214, "c": 29.733}, "sites": [["Sr", "4e", 0, 0, 0.199], ["Sr", "4e", 0, 0, 0.4017], ["Ca", "2a", 0, 0, 0], ["S", "2b", 0, 0, 0.5], ["S", "4e", 0, 0, 0.0969], ["S", "4e", 0, 0, 0.3004]], "relaxed_in": "r²SCAN+rVV10", "starting_structure": "a calculated one from the Alexandria database"}, "ground_state": {"method": "r²SCAN+rVV10", "program": "dft", "energy_above_hull_meV_per_atom": 15, "magnetic_order": "none"}, "notes_on_the_results": {"notes": ["Two bands meet at the valence top."]}, "run_times": {"this_property": ["r²SCAN+rVV10 single point with band energies (10 atoms, 49 k-points, bands at 30 k-points): 17 s on 4 vCPUs (AMD EPYC).", "r²SCAN+rVV10 single point with band energies, 5 runs (10 atoms, 49 k-points): from 11 s (bands at 110 k-points) to 32 s (bands at 320 k-points) on 16 vCPUs (AMD EPYC), summing to 1.8 min.", "BoltzTraP2, band interpolation and Boltzmann transport (10 atoms, 11 bands, 568 irreducible k-points): 12 s on 4 vCPUs (Intel Xeon).", "Together these used 31 vCPU-minutes."]}}